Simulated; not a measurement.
{"formula": "GaGeSe3", "space_group": "P-31m", "property": "lattice thermal conductivity", "of": {"temperature_K": 300}, "method": {"name": "the phonons' Boltzmann equation with three-phonon, four-phonon and isotope scattering, and wave-like tunnelling between branches, on forces from r²SCAN+rVV10", "program": "The DFT code, phono3py 4.13 and FourPhonon 1.3, with our own scripts for the force constants", "known_error": "In our test of r²SCAN+rVV10 near 300 K on 14 crystals of layers or chains, and none of molecules, it was typically a factor of 1.4 from the measured value, and mostly too high."}, "notes": ["The crystal is taken as perfectly ordered, and any mixing of its elements on one kind of site, as in a solid solution, would usually lower the conductivity, and greatly if their masses differ widely.", "The conductivity is a mean over directions, for the perfect lattice as it is at 0 K, whether or not that survives to this temperature.", "The force constants were fitted to the forces in 96 randomly displaced supercells, with Born charges found by perturbation theory with r²SCAN.", "Across weak bonds the value is the least sure: in three layered crystals, other random supercells moved it by 11 to 24%, and the ratio of the best direction to the worst by up to 37%.", "The strongest bonds set the cubic forces' share, which says little of a loosely held atom.", "The carriers' medians are weighted by the heat that each mode carries, and that of the free path needn't be the product of the other two. These medians follow whichever modes still carry the heat, so more scattering can raise them.", "The carriers' speed along a direction is only its part that way, and the figures that name no direction are of the mean.", "Branches are counted from the lowest at each wavevector.", "The phonons' mesh has 1,089 wavevectors, and a listed mode's share of the heat is that of all its equivalent wavevectors together. The modes nearest Γ also stand for the longer waves that the mesh misses, so their shares, and those of the lowest frequencies, depend on the mesh.", "Tunnelling between branches is in the conductivity, and is left out of the shares of the heat and of the medians.", "Wavevectors q are in the reciprocal axes of the conventional cell."], "caution": "The crystal's structure or ground state is in some doubt; see the notes after the results.", "values": {"conductivity_W_per_m_K": 2.3, "conductivity_by_axis_W_per_m_K": {"a": 2.9, "b": 2.9, "c": 1.1}, "isotopically_pure_conductivity_W_per_m_K": 2.3, "conductivity_in_100_nm_grains_W_per_m_K": 1.7, "conductivity_by_axis_within_one_100_nm_grain_W_per_m_K": {"a": 2.2, "b": 2.2, "c": 0.55}, "frequency_below_which_heat_is_carried_in_100_nm_grains_cm-1": {"50%": 45, "90%": 96}, "percent_of_heat_by_the_lowest_three_branches_in_100_nm_grains": 71, "lattice_thermal_diffusivity_mm2_per_s": 1.4, "isochoric_heat_capacity_MJ_per_m3_K": 1.65, "heat_carriers": {"median_free_path_nm": 31, "median_speed_km_per_s": 2.4, "median_lifetime_ps": 9.6, "percent_of_heat_capacity_that_carries_half_the_heat": 0.86}, "heat_carriers_along_the_best_direction": {"median_speed_km_per_s": 2.2, "median_lifetime_ps": 7.6, "percent_of_heat_capacity_that_carries_half_the_heat": 0.6}, "heat_carriers_along_the_worst_direction": {"median_speed_km_per_s": 2.0, "median_lifetime_ps": 77, "percent_of_heat_capacity_that_carries_half_the_heat": 0.05}, "frequency_below_which_heat_is_carried_cm-1": {"50%": 31, "90%": 85}, "percent_of_heat_by_frequency_cm-1": {"0 to 20": 21, "20 to 40": 36, "40 to 60": 20, "60 to 80": 10, "80 to 100": 7, "100 to 120": 2, "over 120": 5}, "percent_of_heat_by_branch": {"1": 22, "2": 25, "3": 31, "4": 6, "5": 3, "6": 4, "7 to 30": 9}, "modes_that_carry_the_most_heat": [{"branch": 3, "at": "q = (1/11, 0, 1/9)", "equivalent_wavevectors": 12, "frequency_cm-1": 27, "speed_km_per_s": 4.5, "lifetime_ps": 22, "percent_of_heat": 6.3}, {"branch": 1, "at": "q = (1/11, 0, 1/9)", "equivalent_wavevectors": 12, "frequency_cm-1": 14, "speed_km_per_s": 2.1, "lifetime_ps": 83, "percent_of_heat": 5.2}, {"branch": 3, "at": "q = (1/11, 0, 0)", "equivalent_wavevectors": 6, "frequency_cm-1": 26, "speed_km_per_s": 4.6, "lifetime_ps": 24, "percent_of_heat": 4.0}, {"branch": 2, "at": "q = (1/11, 0, 1/9)", "equivalent_wavevectors": 12, "frequency_cm-1": 16, "speed_km_per_s": 2.5, "lifetime_ps": 37, "percent_of_heat": 3.4}, {"branch": 3, "at": "q = (0, 0, 1/9)", "equivalent_wavevectors": 2, "frequency_cm-1": 14, "speed_km_per_s": 2.4, "lifetime_ps": 200, "percent_of_heat": 3.4}, {"branch": 3, "at": "q = (1/11, 0, 2/9)", "equivalent_wavevectors": 12, "frequency_cm-1": 29, "speed_km_per_s": 3.3, "lifetime_ps": 23, "percent_of_heat": 2.9}, {"branch": 2, "at": "q = (1/11, 0, 1/3)", "equivalent_wavevectors": 12, "frequency_cm-1": 29, "speed_km_per_s": 3.7, "lifetime_ps": 19, "percent_of_heat": 2.6}, {"branch": 2, "at": "q = (1/11, 0, 4/9)", "equivalent_wavevectors": 12, "frequency_cm-1": 30, "speed_km_per_s": 3.8, "lifetime_ps": 17, "percent_of_heat": 2.6}], "heat_capacity_weighted_anharmonic_linewidth_percent_of_frequency": 3.6, "cubic_forces_at_classical_thermal_displacements_percent_of_harmonic": 17, "four_phonon_percent_of_heat_carrying_phonons_scattering": 6, "tunnelling_percent_of_conductivity": 9}, "structure": {"cell": {"a": 6.398, "c": 6.702}, "sites": [["Ga", "2c", "1/3", "2/3", 0], ["Ge", "2e", 0, 0, 0.1751], ["Se", "6k", 0.3606, 0, 0.2487]], "relaxed_in": "r²SCAN+rVV10", "starting_structure": "a calculated one from the Alexandria database"}, "ground_state": {"method": "r²SCAN+rVV10", "program": "dft", "energy_above_hull_meV_per_atom": 69, "magnetic_order": "none"}, "notes_on_the_results": {"notes": ["The conductivity would be 6% higher without four-phonon scattering, and 2% lower in the relaxation-time approximation.", "Our own correction for the longest sound waves, which phono3py's mesh samples poorly, gives 10% of the conductivity.", "The grains' walls are taken to scatter every phonon. The conductivity in grains includes 0.20 W/(m K) of tunnelling, which was calculated again with the walls' scattering added to the modes' widths. The values by axis within one grain include tunnelling.", "Tunnelling isn't calculated again for the mean values without four-phonon scattering and with one isotope of each element, but is held at 0.20 W/(m K).", "By the fitted force constants, the lowest optical mode at Γ is 68 cm⁻¹, with 64% of its kinetic energy on Ga and 36% on Se; and the lowest mode of the waves that double the cell, at A, is 16 cm⁻¹, moving the atoms mostly perpendicular to c, with 62% of its kinetic energy on Se, 20% on Ga and 19% on Ge. Under 40 cm⁻¹ the fit can be off by tens of cm⁻¹, and can hide a weak instability. A mode can be low because its atoms are heavy, so these shares needn't show which atom is held most loosely.", "A separate calculation of its harmonic spectrum, by frozen waves, found no imaginary mode at its own wavevectors.", "The remaining notes are on the crystal's structure and ground state.", "At its size, the gap in r²SCAN+rVV10 is typically 20 to 40% too narrow, by our tests, and can be under half the real one."]}, "run_times": {"this_property": ["Drawing of randomly displaced supercells: 1 s on 4 vCPUs (AMD EPYC).", "r²SCAN+rVV10 single point, 94 runs: from 5 s (40 atoms, 6 k-points) to 42 s (50 atoms, 12 k-points) on 16 vCPUs, summing to 26 min.", "r²SCAN+rVV10 single point, 6 runs (30 atoms, 2×2×2 k-mesh): 33 to 37 s each on 4 vCPUs (Intel Xeon), summing to 3.5 min.", "r²SCAN DFPT permittivity and Born charges with their ground state (10 atoms, 5×5×5 k-mesh, 7×7×7 k-mesh for the density and further k-points of its own for the field's response): 85 s on 16 vCPUs (Intel Xeon).", "phono3py and FourPhonon, phonon Boltzmann transport with three-phonon scattering and randomly sampled four-phonon processes, after a fit of force constants to given forces (10 atoms, 1,089 three-phonon q-points): 5.0 min on 16 vCPUs (AMD EPYC).", "Together these used 9.0 vCPU-hours."]}}